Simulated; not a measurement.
{"formula": "Zr2CN", "space_group": "C2/c", "property": "optical response and colour of a metal", "method": {"name": "r²SCAN", "program": "dft", "known_error": "In our tests on 21 metals, its reflectance near 633 nm missed the measured one by 4 percentage points in the median, but by 19 to 28 in copper, TiN and AuAl₂, and in an earlier test by 38 in VN."}, "notes": ["The spectrum is that of independent particles, without local fields or spin–orbit coupling. The free electrons' damping isn't calculated, but taken as 0.1 eV. The transitions between bands are smeared by 0.1 eV, and their lifetimes, which would smooth peaks and dips, are left out.", "A reflectance is a flat surface's at normal incidence, and the colour is that of its mirror reflection in daylight. They and ε are means over polarisations. The film is free-standing and has that mean ε, and the sunlight is AM1.5G. The sphere is far smaller than the wavelength, and a value for a range is a mean over photon energy. The dip is the lowest clear local minimum from 390 to 750 nm, and its place is only rough.", "The lowest plasmon is taken as the first energy at which ε₁ rises through zero with an ε₂ under 2, or under 5 if that zero is sharp. The strongest peak of energy loss can lie far higher. Over 8 eV ε₁ often grazes zero, so the plasmon can be many eV wide, and another zero could have counted. Its energy hasn't been tested against measurement."], "structure": {"cell": {"a": 6.572, "b": 13.143, "c": 5.699, "beta": 125.2}, "sites": [["Zr", "8f", 0.2475, 0.0625, 0.2466], ["Zr", "8f", 0.2482, 0.1875, 0.7464], ["C", "4e", 0, 0.1873, 0.25], ["C", "4e", 0, 0.9378, 0.25], ["N", "4e", 0, 0.4368, 0.25], ["N", "4e", 0, 0.6882, 0.25]], "relaxed_in": "r²SCAN", "starting_structure": "a calculated one from the Alexandria database"}, "values": {"unscreened_plasma_energy_of_free_electrons_eV": 5.93, "least_unscreened_plasma_energy_over_polarisations_eV": 5.35, "polarisation_of_plasmon_and_onset": "in the direction in which the crystal conducts best", "lowest_plasmon_eV": 16.09, "interband_onset_eV": null, "reflectance_percent": {"450 nm": 21, "550 nm": 19, "633 nm": 39, "650 nm": 45}, "permittivity_at_633_nm": {"ε1": -1.6, "ε2": 3.6}, "dip_in_reflectance": {"wavelength_nm": 510, "reflectance_percent": 18}, "interband_ε2": {"0.5 eV": 30, "0.75 eV": 14, "1 eV": 4.7, "1.25 eV": 2.3, "1.5 eV": 3.2, "2 eV": 3.1, "3 eV": 4.5, "5 eV": 9.3}, "plasmonic_quality_−ε1/ε2_at_633_nm": 0.44, "colour_CIELAB": {"L*": 55, "a*": 18, "b*": 4, "C*": 19}, "sunlight_absorbed_by_an_opaque_piece_percent": 42, "daylight_through_a_10_nm_film_percent": 69, "width_of_hyperbolic_range_eV": 0.0, "absorption_of_a_small_sphere_in_water_um2_per_um3": {"400 to 700 nm": 24, "700 to 1350 nm": 12}, "mean_interband_ε2_from_800_to_2500_nm": 9.8}, "ground_state": {"method": "r²SCAN", "program": "dft", "energy_above_hull_meV_per_atom": 0, "magnetic_order": "none"}, "notes_on_the_results": {"notes": ["The free electrons' plasma energy is 5.93 eV (6.2 along b, 6.2 at 11° from a and 5.3 at 46° from c). The plasmon is given for light polarised in the direction in which the crystal conducts best. That polarisation's ε₁ first rises through zero at 2.09 eV, but with an ε₂ of 3.4 that is too damped to count as a plasmon. With such a loss a zero counts only if its width is under a fifth of its energy, and this one's width is 0.67 eV. The lowest zero that is sharp, or has little loss, is the plasmon at 16.09 eV.", "Up to 8 eV, the mean ε₂ of the transitions between bands has a local peak of 11 at 5.4 eV. For light polarised in the direction in which the crystal conducts best, the ε₂ of the transitions between bands is already over 1 at 0.3 eV, the lowest energy that is looked at, so no onset is given. A clear window, in which it stays under 1 just above the plasmon, is looked for only where the plasmon lies under 5 eV.", "At 633 nm, depending on the polarisation, the reflectance runs from 37 to 41%, a contrast of 4 points.", "Between 0.5 and 5 eV, a small sphere of it in water absorbs with its most prominent peak at 1.84 eV, where its cross-section for each volume is 53 μm² per μm³ and ε is −3.1 + 3.5i for the polarisation that absorbs most. The sphere's plasmon needs ε₁ near −3.5 and a small ε₂.", "From 7.14 eV to 8 eV, the highest that is looked at, ε₁ is negative for one polarisation and positive for another. But to count as hyperbolic it has to be larger in size than ε₂ in both, and no such range is 0.05 eV wide. Within that stretch it comes nearest at 7.99 eV, where ε is −0.32 + 7.7i along b and 0.37 + 7.5i nearly perpendicular to the bc plane."]}, "run_times": {"this_property": ["r²SCAN single point with independent-particle optics (16 atoms, 320 k-points, 160-point k-mesh for the optics, 174 bands, k·p interpolation between the k-points): 74 s on 16 vCPUs (AMD EPYC)."]}}